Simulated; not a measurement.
{"molecule": "SnF3Cl", "what": "The cross section and rate for the ionisation of chlorotrifluorotin by electrons, with its polarisability, in the gas", "formula": "ClF3Sn", "about": "Each species is calculated as one molecule in vacuum, in its lowest form found. Molecules are chosen to fill series, and some have never been made.", "series": ["The ions of MF3Cl, in the gas", "The ions of SnClX3, in the gas", "The ions of SnF3X, in the gas", "The ions of SnFₙCl, in the gas", "The ions of SnF₄₋ₙClₙ, in the gas"], "method": {"structure": "The lowest form found of the neutral, a singlet, from starts that the learned potential OrbMol-v2 proposed. It was relaxed in ωB97X-D3(BJ), in PySCF.", "cross_section": "The binary-encounter-Bethe (BEB) model of Kim and Rudd (Phys. Rev. A 50, 3954), a formula with no fitted constant, on the binding and kinetic energies of Hartree–Fock orbitals from PySCF 2.15.1. Those are in def2-TZVP. The level with the largest share (94%) of the orbital that ωB97X-D3(BJ)'s ion lacks is moved to ωB97M-V's vertical ionisation energy, as is any that lies above that, and the others keep Hartree–Fock's energies, which are often too deep. The rates depend strongly on those levels, so they're rougher than the peak. It's the total over all the ions that a collision gives, but leaves out excitation followed by autoionisation. Orbitals of like energies are listed together. Atoms beyond Ne have that basis uncontracted, and SBKJC core potentials, after Huo and Kim (Chem. Phys. Lett. 319, 576). Ionisation from those cores is left out.", "on_G₀W₀'s_levels": "The same sum, on ωB97X-D3(BJ)'s orbitals in that basis, with their binding energies from PySCF's G₀W₀ (density-fitted, by analytic continuation), and with no level moved. Each estimates a band of the photoelectron spectrum, without spin–orbit coupling, though beyond about 20 eV a real band often breaks up into satellites. Levels that DFT puts deeper than 40 eV only keep DFT's energies, and are marked so. A level's make-up is Löwdin's, in the free atoms' orbitals.", "dipole_and_polarisability": "ωB97M-V without its VV10 term, in PySCF, with all electrons in x2c-TZVPPall and diffuse functions. The polarisability is the electronic part alone, from the dipole in small static fields."}, "checks_against_measurements": ["On 13 measured peak cross sections of main-group molecules (etchants, CO2 and halides of Si, Ga, Ge and Sn), BEB on Hartree–Fock's levels is off by a mean of 1.54 Å² (20.6%), and it misses the limits that were set beforehand (20% in values, 50% in their differences, and 85% of those with the right sign). Its mean signed error is -9.8%, and its largest is 3.71 Å². Its differences between related molecules are 38% off, and 10 of the 11 that are clearly not zero have the right sign. On those 13, BEB on G₀W₀'s levels is off by 22.7%, and misses the limits too. On 7 more (alcohols, oxides of nitrogen and C2H2), which are too few to judge, the two are off by 12.5% and 20.6%, or 16.1% and 19.5% with a rough value for SiMe4.", "The rates, and the cross sections away from the peak, aren't checked.", "On 240 measured photoelectron bands up to 20 eV, of 50 small closed-shell molecules with no metal (matched in order), G₀W₀ is off by a mean of 0.24 eV (1.6%) and at most 1.0 eV, which passes the limit of 3% that was set beforehand. On 58 measured first bands of closed shells, many with heavy atoms, G₀W₀ is off by a mean of 0.15 eV (1.3%) and at most 0.5 eV, which passes the limit of 3% that was set beforehand. Radicals' aren't checked.", "On 16 measured polarisabilities (of hydrides, halides, three metallocenes and OsO4), ωB97M-V is off by a mean of 0.31 Å³ (3.6%), which passes the limit of 6% that was set beforehand, as do its trends. It had no case like this one, so this counts as unchecked."], "vertical_ionisation_energy_eV": {"ωB97M-V": 13.25, "PBE0-D3(BJ)": 13.14, "r²SCAN-D4": 12.89, "B2GP-PLYP-D3(BJ)": 13.23, "CCSD(T)": 13.29}, "Hartree–Fock_orbitals_[binding_eV,kinetic_eV,electrons]": [[14.3, 24.1, 4, "moved to the ionisation energy"], [15.8, 36.8, 2], [17.7, 83.4, 10], [18.6, 73.8, 6], [21.0, 58.6, 2], [31.0, 14.4, 2], [42.7, 104.1, 6], [715.7, 1013.5, 6]], "BEB_cross_section_Å²": {"15 eV": 0.271, "20 eV": 1.45, "30 eV": 4.15, "50 eV": 6.85, "70 eV": 7.83, "100 eV": 8.13, "200 eV": 7.08, "500 eV": 4.49, "1000 eV": 2.81}, "its_peak": {"eV": 97, "Å²": 8.13}, "BEB_rate_coefficient_for_Maxwellian_electrons_m³_per_s": {"kT = 2 eV": {"value": 3.9e-17, "with_the_methods'_highest_and_lowest_ionisation_energies": [3.8e-17, 4.7e-17]}, "kT = 3 eV": {"value": 5.4e-16, "with_the_methods'_highest_and_lowest_ionisation_energies": [5.3e-16, 6.1e-16]}, "kT = 5 eV": {"value": 5.4e-15, "with_the_methods'_highest_and_lowest_ionisation_energies": [5.4e-15, 5.8e-15]}, "kT = 10 eV": {"value": 3.9e-14, "with_the_methods'_highest_and_lowest_ionisation_energies": [3.9e-14, 4.1e-14]}}, "on_G₀W₀'s_levels": {"G₀W₀_levels_[binding_eV,kinetic_eV,electrons,make-up]": [[13.6, 26.1, 4, "94% Cl 3p"], [14.8, 56.4, 2, "52% F 2p, 45% Cl 3p"], [15.6, 84.5, 10, "99% F 2p"], [16.5, 57.5, 2, "62% F 2p, 23% Cl 3p"], [16.8, 74.1, 4, "87% F 2p"], [19.2, 53.3, 2, "56% F 2p, 23% Sn 5s"], [26.7, 14.7, 2, "85% Cl 3s"], [36.7, 104.6, 6, "91% F 2s"], [674.0, 1012.9, 6, "100% F 1s", "DFT's"]], "BEB_cross_section_Å²": {"15 eV": 0.21, "20 eV": 1.9, "30 eV": 4.93, "50 eV": 7.91, "70 eV": 8.96, "100 eV": 9.23, "200 eV": 7.98, "500 eV": 5.03, "1000 eV": 3.14}, "its_peak": {"eV": 94, "Å²": 9.24}, "BEB_rate_coefficient_for_Maxwellian_electrons_m³_per_s": {"kT = 2 eV": 4.3e-17, "kT = 3 eV": 6.4e-16, "kT = 5 eV": 6.5e-15, "kT = 10 eV": 4.6e-14}, "agreement": "Its first level, at 13.55 eV, is 2% above ωB97M-V's vertical ionisation energy without its spin–orbit shift. Its peak is 14% above that on Hartree–Fock's levels, and its rate at kT = 3 eV is 19% above theirs."}, "in_ωB97M-V": {"dipole_moment_D": 1.56, "mean_polarisability_Å³": 7.07}, "atoms_in_ωB97X-D3(BJ)_Å": "Sn 0.000 0.000 0.000; F 1.416 -1.010 -0.723; F 0.618 1.768 0.194; F -0.339 -0.666 1.729; Cl -1.837 -0.094 -1.301", "run_times": ["ωB97X-D3(BJ) relaxations of a neutral species, with its vibrations, and its single points in four functionals and with spin–orbit coupling, and its ions at that structure, its Hartree–Fock orbitals and its dipole in small fields, in PySCF (5 atoms): 396 s on 4 vCPUs (AMD EPYC).", "ωB97X-D3(BJ) single points of a neutral and its cation, with the neutral's Hartree–Fock orbitals and G0W0 levels, in PySCF (5 atoms): 40 s on 4 vCPUs (Intel Xeon)."]}